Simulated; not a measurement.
{"material": "amorphous Ge₄₉Te₂₈Se₂₃", "nominal_atomic_percent": {"Ge": 49.0, "Se": 23.0, "Te": 28.0}, "how_its_cells_were_made": "A learned potential (a NEP) cooled 6 melts of about 100 atoms (starting temperature 1200 K) at 0.7 to 2.1 K/ps, under 0.3 GPa, and another, PET-MAD, annealed them. VASP, in r²SCAN+rVV10 without spin, then relaxed each glass's atoms and volume at 0 K. The melts were cooled under a load, which was chosen to bring six trial glasses near their measured densities. So fast a quench leaves more disorder than a real glass has, and the composition may really crystallise or unmix.", "cell": "Number 4 of 6. One cell's values scatter about the glass's.", "atoms_in_the_cell": {"Ge": 49, "Se": 23, "Te": 28}, "structure": {"method": "A learned potential's quench, last relaxed in r²SCAN+rVV10 by our DFT code.", "cubic_cell_side_angstrom": 14.227, "positions_angstrom": {"Ge": [[6.82, 12.27, 9.2], [0.35, 9.7, 10.77], [9.41, 6.91, 11.15], [7.09, 9.14, 5.93], [2.74, 8.44, 13.65], [9.81, 3.05, 8.87], [7.58, 6.63, 6.97], [1.84, 2.61, 5.35], [2.07, 2.15, 9.56], [3.79, 13.56, 11.06], [2.76, 10.24, 5.87], [11.84, 5.58, 0.96], [4.15, 14.04, 6.93], [11.55, 9.35, 2.65], [13.06, 13.46, 1.77], [12.91, 5.99, 9.08], [7.56, 7.43, 12.72], [13.44, 12.89, 10.03], [1.59, 6.09, 1.66], [4.63, 3.37, 2.07], [1.11, 2.43, 1.66], [7.05, 4.06, 3.4], [8.99, 0.5, 2.65], [7.08, 4.03, 10.22], [13.07, 2.56, 7.55], [0.09, 5.68, 7.08], [12.67, 10.73, 7.22], [0.35, 7.13, 10.52], [3.83, 6.1, 12.74], [7.11, 11.76, 4.67], [10.78, 7.82, 0.72], [10.76, 7.34, 8.84], [12.95, 0.19, 4.15], [6.54, 9.62, 11.93], [10.09, 11.3, 2.22], [10.15, 3.98, 1.78], [4.4, 9.57, 2.97], [12.1, 8.34, 6.77], [0.08, 6.31, 12.82], [4.51, 6.64, 4.99], [4.37, 9.21, 10.5], [7.94, 14.1, 10.71], [10.43, 10.28, 9.98], [1.45, 13.89, 13.61], [7.76, 11.4, 13.26], [7.05, 4.9, 13.52], [13.99, 10.08, 3.25], [10.26, 3.19, 5.01], [7.69, 10.75, 1.54]], "Se": [[2.61, 4.26, 3.22], [13.56, 5.55, 2.6], [0.14, 7.81, 6.03], [1.83, 4.8, 13.47], [13.2, 11.24, 11.92], [9.2, 5.36, 3.49], [2.51, 10.22, 11.9], [10.88, 11.96, 8.16], [11.05, 12.82, 0.66], [12.53, 4.75, 13.08], [11.4, 2.25, 2.92], [13.01, 3.64, 9.72], [13.2, 4.08, 5.71], [6.27, 8.15, 3.71], [0.52, 11.03, 8.7], [8.37, 7.77, 0.79], [4.36, 1.03, 9.23], [1.24, 0.01, 11.06], [4.26, 11.53, 4.32], [1.13, 0.83, 3.65], [7.45, 2.6, 8.39], [6.21, 4.99, 5.8], [13.65, 0.88, 0.09]], "Te": [[6.41, 6.39, 9.4], [10.9, 1.21, 7.06], [9.76, 12.32, 11.7], [13.94, 11.95, 5.22], [0.1, 8.49, 0.07], [5.33, 3.4, 12.04], [4.22, 11.57, 9.15], [8.05, 2.72, 0.73], [2.09, 8.48, 3.74], [3.34, 1.4, 0.38], [5.07, 5.86, 0.98], [7.9, 1.85, 4.72], [6.93, 13.48, 6.8], [11.22, 8.41, 12.44], [4.39, 1.95, 5.44], [4.48, 10.2, 0.46], [0.81, 11.71, 1.47], [9.91, 12.74, 4.41], [6.48, 13.69, 12.97], [2.75, 6.57, 9.73], [6.64, 13.24, 2.36], [9.89, 5.34, 7.24], [7.77, 9.78, 9.38], [4.62, 8.53, 7.0], [0.83, 0.83, 7.47], [9.37, 4.24, 11.6], [10.29, 8.65, 4.84], [2.49, 4.66, 7.39]]}}, "density": {"method": "The volume that VASP's r²SCAN+rVV10 gave after the learned potential's quench.", "known_error": "It was about 4% under the measured density in 32 chalcogenide glasses and films.", "g_per_cm3": 5.16}, "thermal_conductivity": {"method": "Calculated by the harmonic theory of Allen and Feldman, in r²SCAN+rVV10 without spin, by our plane-wave PAW DFT code. That relaxed the cell's atoms again at its volume, to 0.003 eV/Å, and found its force constants by perturbation theory, at 300 eV and Γ. They were interpolated to 4×4×4 wavevectors. The long-ranged forces of the Born charges are left out in this cell, where the filled and empty levels at that k-point, which may be a defect's, lie within 0.5 eV, and the levels there are smeared by 0.05 eV. A mode's diffusivity sums its couplings to the others by the heat flux, and we gave that sum's delta function a Gaussian's standard deviation of 0.37 meV, which is four spacings of the lower half of the modes. The modes have Bose–Einstein statistics, and the structure is frozen at every temperature. Anharmonicity, the long free paths of sound waves, any electrons' heat and a film's interfaces are left out.", "known_error": "It usually reads low, and it failed its check on changes. For about 35 chalcogenide glasses and films at room temperature, it gave a median of about 0.75 of the measured value, and 0.6 to 1.15 for eight in ten. Most bulk selenides read about 0.7, as did Ge₂Sb₂Te₅, the best-measured film, while one laboratory's films and two Te-rich glasses mostly read high. It followed the changes among bulk Ge–Ga–Se glasses, but among like tellurides it did worse than assuming none. Other temperatures are unchecked, and many such glasses soften or crystallise below 600 K.", "at_300_k_w_per_m_k": 0.181, "along_x_y_and_z_at_300_k_w_per_m_k": [0.186, 0.163, 0.195], "by_temperature_w_per_m_k": {"100 K": 0.165, "150 K": 0.175, "200 K": 0.178, "250 K": 0.18, "300 K": 0.181, "400 K": 0.182, "500 K": 0.183, "600 K": 0.183}}, "notes_on_the_results": {"remarks": ["1 of the 6 melts showed Bragg peaks at first, and ended amorphous only when cooled again, faster."]}, "run_times": ["r²SCAN+rVV10 relaxation, perturbation theory and Allen–Feldman sums in our DFT code (100 atoms): 913 s on 16 vCPUs (AMD EPYC)."]}